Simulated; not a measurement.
{"formula": "YAlGeO5", "space_group": "C2/c", "property": "band gap", "method": {"name": "HSE06, without phonons or spin–orbit coupling, but for the values that name the coupling", "program": "dft", "known_error": "In our tests on crystals other than halides to which it gave 4 to 6 eV, HSE06 missed 14 measured band gaps by 0.4 eV on average, nearly always too narrow, and 28 edges of absorption by as much, either way."}, "notes": ["HSE06's band edges were sought on its k-mesh, at points where the ground state's bands lie at or near their edges, and where its own levels pointed to a narrower gap. So a place that symmetry doesn't fix is usually taken from those bands, and is only rough.", "Coordinates of k are in the reciprocal axes of the conventional cell."], "caution": "The crystal's structure or ground state is in some doubt; see the notes after the results.", "structure": {"cell": {"a": 6.518, "b": 8.69, "c": 6.836, "beta": 112.33}, "sites": [["Y", "4e", 0, 0.3208, 0.25], ["Al", "4a", 0, 0, 0], ["Ge", "4e", 0, 0.6771, 0.25], ["O", "4e", 0, 0.0718, 0.25], ["O", "8f", 0.1092, 0.2078, 0.6033], ["O", "8f", 0.1871, 0.4472, 0.9318]], "relaxed_in": "r²SCAN", "starting_structure": "a calculated one from the Alexandria database"}, "values": {"band_gap_eV": 5.29, "gap_type": "indirect, but nearly direct", "valence_top_at": "near k = (0.26, 0, −0.21)", "conduction_bottom_at": "Γ", "least_direct_gap_eV": 5.32, "least_direct_gap_at": "Γ", "band_gap_with_spin_orbit_eV": 5.29}, "ground_state": {"method": "r²SCAN", "program": "dft", "energy_above_hull_meV_per_atom": 65, "band_gap_eV": 4.22, "magnetic_order": "none"}, "notes_on_the_results": {"notes": ["At their nearest, the two edges' k-points lie 0.27 Å⁻¹ apart.", "Spin–orbit coupling doesn't change the gap in r²SCAN on this structure, and so is taken not to change HSE06's.", "The remaining notes are on the crystal's structure and ground state.", "The crystal lies 65 meV per atom above another structure of this formula, one from the Materials Project in space group Pbam."]}, "run_times": {"this_property": ["HSE06 single point with band energies (16 atoms, 30 k-points, bands at 5 k-points): 15 s on 16 vCPUs (AMD EPYC).", "r²SCAN+SOC single point with band energies (16 atoms, 48 k-points, with a search for the band edges over many further k-points): 14 s on 16 vCPUs (AMD EPYC).", "Together these used 7.7 vCPU-minutes.", "Of these, the runs added for a study of the band edges with spin–orbit coupling (methods run: r²SCAN+SOC) used 3.7 vCPU-minutes.", "A calculation may also rest on runs that weren't added for it."]}}